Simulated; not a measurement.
{"formula": "RbIn2NpI6", "space_group": "R3", "property": "relaxed structure and formation energy", "method": {"name": "r²SCAN+U (U = 1 eV on Np)", "program": "dft", "known_error": "On 18 oxides and halides of Np and Pu in our tests, each left out of the fit of its elements' energies, it missed measured formation enthalpies by 0.04 eV per atom on average, but, partly against estimated enthalpies, it put some halides 0.05 to 0.27 too low."}, "notes": ["A learned potential took the relaxation's first steps, and DFT finished it. No distortion of lower symmetry was looked for, except any that an order of spins or orbitals brings, so the crystal may be unstable against one.", "The values with spin–orbit coupling rest on a further run, with no atom moved and the spins started along c. All the others leave it out.", "The hull is built from a list of measured and predicted phases of these elements, in the same method. Most of those were relaxed by a learned potential and then loosely by DFT, which in a few left the potential's cell as it was.", "The energies of the metals with a U, and of O₂, F₂ and Cl₂, each have a shift that is fitted to measured formation enthalpies.", "In our tests on halides, partly against estimated enthalpies, the method favoured trivalent Np too much, by up to 0.25 eV per atom, which bears on the energy above the hull.", "A label such as In1 counts that element's sites, in the structure's order.", "The formation energy is relative to bcc Rb, tetragonal In, Np's fitted energy and solid I₂.", "Our list of phases has no other structure of this formula, so none was compared.", "The moments on neptunium are the spins alone, without the orbital moment, which opposes the spin and is usually as large or larger. The real moments on neptunium, and their order, may be quite different, or they may vanish.", "Neptunium has no stable isotope, so this crystal is radioactive.", "The formation energy isn't corrected for spin–orbit coupling.", "In our tests on NpO₂ and PuO₂, the gap in r²SCAN+U was 0.9 to 1.4 eV too narrow (against the measured gaps in McCleskey et al., J. Appl. Phys. 113, 013515, 2013).", "r²SCAN+U can choose the wrong magnetic order, or give one to a crystal that really has none."], "caution": "Some of these results are doubtful; see the notes after them.", "structure": {"cell": {"a": 8.697, "c": 22.746}, "sites": [["Rb", "3a", 0, 0, 0], ["In", "3a", 0, 0, 0.1959], ["In", "3a", 0, 0, 0.709], ["Np", "3a", 0, 0, 0.5139], ["I", "9b", 0.0512, 0.3508, 0.1054], ["I", "9b", 0.0666, 0.6927, 0.2695]], "relaxed_in": "r²SCAN+U (U = 1 eV on Np)", "before_relaxation": {"source": "a calculated one from the Alexandria database", "space_group": "R3", "cell": {"a": 8.676, "c": 23.215}, "sites": [["Rb", "3a", 0, 0, 0], ["In", "3a", 0, 0, 0.1932], ["In", "3a", 0, 0, 0.7043], ["Np", "3a", 0, 0, 0.5122], ["I", "9b", 0.0476, 0.3546, 0.1054], ["I", "9b", 0.0649, 0.6894, 0.265]]}}, "values": {"formation_energy_eV_per_atom": -1.121, "energy_above_hull_meV_per_atom": 39, "band_gap_eV": 2.19, "gap_is_direct": false, "least_direct_gap_eV": 2.2, "density_g_per_cm3": 4.39, "volume_Å3_per_atom": 49.67, "magnetic_order": "ferromagnetic", "kind_of_order_is_decided_in_this_method": false, "net_moment_μB_per_formula_unit": 4.0, "band_gap_with_spin_orbit_eV": 2.3, "dimensions_of_bonding": 3, "is_polar": true, "nearest_neighbours_Å": {"Np–I": 3.12, "In–I": 3.43, "Rb–I": 3.62}, "neighbours": {"Rb": "6 I (3 at 3.62 and 3 at 3.73 Å) [RbI₆ octahedron, angles 83 to 105°]", "In1": "6 I (3 at 3.44 and 3 at 3.52 Å) [InI₆ octahedron, angles 76 to 98°]", "In2": "6 I (3 at 3.43 and 3 at 3.57 Å) [InI₆ octahedron, angles 76 to 105°]", "Np": "6 I (3 at 3.12 and 3 at 3.17 Å) [NpI₆ octahedron, angles 84 to 98°]", "I1": "1 Np at 3.12 Å, 2 In at 3.52 and 3.57 Å and 1 Rb at 3.73 Å", "I2": "1 Np at 3.17 Å, 2 In at 3.43 and 3.44 Å and 1 Rb at 3.62 Å"}, "lowest_mixture_of_other_formulas": [{"formula": "Rb2NpI5", "space_group": "Pnma", "share_of_atoms": 0.4, "formation_energy_eV_per_atom": -1.625, "structure_is_from": "Alexandria"}, {"formula": "In2NpI5", "space_group": "Pnma", "share_of_atoms": 0.4, "formation_energy_eV_per_atom": -1.003, "structure_is_from": "Alexandria"}, {"formula": "InI", "space_group": "Cmcm", "share_of_atoms": 0.2, "formation_energy_eV_per_atom": -0.543, "structure_is_from": "the Materials Project"}], "energy_above_that_mixture_meV_per_atom": 39}, "notes_on_the_results": {"notes": ["Through its 6 I, In1 shares edges with 3 Np, and corners with 6 In (In–I–In 119 to 141°). Through its 6 I, In2 shares a face with 1 Np, and corners with 6 In (In–I–In 119 to 141°) and 3 Np. Through its 6 I, Np shares a face with 1 In, edges with 3 In, and corners with 3 In. That count leaves out Rb.", "The magnetic order is undecided, since the lowest states are too close to rank with confidence. The spins lie 8.7 Å or more apart and hardly couple, so they would be paramagnetic at all but the lowest temperatures.", "Occupations of the f shells' natural orbitals, out of 1 for each spin, with U = 1 eV on Np: Np, majority 1.00 × 4, 0.04 × 2, 0.01 and minority 0.03 × 3, 0.01 × 3, 0.00. These 5f orbitals are found without spin–orbit coupling, which would mix them, so the real states are combinations of them.", "The electrons with a U may settle in several states, and this is the lowest that a search found in this cell.", "The band gap is indirect, from Γ to the zone-boundary point k = (0.5, 0, 0.5). Both edges of the gap belong to the majority spin. The least direct gap within one spin lies at Γ. Here k is in the reciprocal axes of the conventional cell."]}, "run_times": {"relaxation_and_ground_state": ["The learned potential PET-OMat, first guess at the structure, which DFT may not use (10 atoms): 9 s on 4 vCPUs (AMD EPYC).", "r²SCAN+U single point, 7 runs (10 atoms, spin-polarised): from 15 s (16 k-points, light settings) to 2.0 min (25 k-points) on 4 vCPUs, summing to 6.2 min.", "r²SCAN+U single point, 6 runs (spin-polarised, light settings): from 20 s (20 atoms, 8 k-points) to 2.1 min (40 atoms, 16 k-points) on 16 vCPUs, summing to 7.4 min.", "r²SCAN+U search for the lowest filling of the orbitals, 2 runs (10 atoms, 9 k-points, spin-polarised, light settings): 31 to 51 s each on 4 vCPUs (Intel Xeon).", "r²SCAN+U relaxation, 4 runs (spin-polarised): from 59 s (10 atoms, 98 k-points, 2 steps) to 10 min (20 atoms, 64 k-points, 2 steps) on 16 vCPUs, summing to 17 min.", "r²SCAN+U single point with band energies, 2 runs (10 atoms, 128 k-points, spin-polarised): 69 s (bands at 40 k-points) and 97 s (bands at 44 k-points) on 16 vCPUs.", "r²SCAN+U single point with band energies (10 atoms, 16 k-points, bands at 11 k-points, spin-polarised): 92 s on 4 vCPUs (Intel Xeon).", "r²SCAN+U+SOC single point with band energies, 2 runs (10 atoms, 16 k-points): 58 s (bands at 11 k-points) and 12 min (with a search for the band edges over many further k-points) on 16 vCPUs (AMD EPYC).", "Together these used 11 vCPU-hours."]}}